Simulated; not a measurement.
{"formula": "LiBa2Fe2N3", "space_group": "C2/c", "property": "surface energy and band edges", "of": {"face": "(0 1 0)", "termination": "2 Ba, with N at 0.36 Å beneath it as cut"}, "method": {"name": "r²SCAN on a slab, with HSE06 for the band edges that are marked so", "program": "dft"}, "notes": ["The cut breaks 17.2 Ba–N (2.72 to 2.86 Å) bonds per nm², for the two new faces together.", "The slab is bare and stoichiometric. A learned potential (PET-OMat) chose its cut and starting positions, from which r²SCAN relaxed it, with its middle held.", "The remaining notes are on the crystal's structure and ground state.", "r²SCAN can choose the wrong magnetic order, or give one to a crystal that really has none."], "caution": "Some of these results are doubtful; see the notes after them.", "values": {"surface_energy_J_per_m2": null, "ionisation_energy_eV": null, "electron_affinity_eV": null}, "structure": {"cell": {"a": 6.877, "b": 11.785, "c": 6.779, "beta": 92.52}, "sites": [["Li", "4e", 0, 0.187, 0.25], ["Ba", "8f", 0.2461, 0.0689, 0.9018], ["Fe", "8f", 0.1347, 0.294, 0.6069], ["N", "4e", 0, 0.5991, 0.25], ["N", "8f", 0.1368, 0.1449, 0.5017]], "relaxed_in": "r²SCAN", "starting_structure": "a calculated one from the Materials Project", "slab": {"atoms": 48, "thickness_A": 17.7, "surface_cell": {"a": 6.78, "b": 6.88, "gamma": 87.5}}}, "ground_state": {"method": "r²SCAN", "program": "dft", "energy_above_hull_meV_per_atom": 0, "magnetic_order": "antiferromagnetic"}, "notes_on_the_results": {"notes": ["Those differ slightly, which adds to the error of any difference between the runs, and can by itself fail a check.", "The slab, or the cell that it's set against, may not have kept the crystal's state of spins and orbitals, since the slab has under a quarter of that cell's gap. So its figures are unreliable, and none is given as a value.", "The remaining notes are on the crystal's structure and ground state.", "Without a U, the gap in r²SCAN of a compound with moments on an open d shell can be several times too narrow."], "on_the_method": {"known_error": "None applies, since it gives no value."}}, "run_times": {"this_property": ["The learned potential PET-OMat, first guess at the structure, which DFT may not use (16 atoms): 8 s on 4 vCPUs (AMD EPYC).", "The learned potential PET-OMat, screening and relaxations of candidate slabs, 3 runs (at most 96 atoms): from 1.8 min (1 face) to 9.0 min (14 faces) on 16 vCPUs (AMD EPYC), summing to 14 min.", "r²SCAN relaxation in a fixed cell (32 atoms, 16 k-points, spin-polarised, cell with vacuum, 7 steps): 7 s on one H100 GPU.", "r²SCAN relaxation in a fixed cell, 7 runs (spin-polarised, cell with vacuum): from 2.3 min (32 atoms, 16 k-points, 5 steps) to 16 min (80 atoms, 24 k-points, 5 steps) on 16 vCPUs, summing to 48 min.", "r²SCAN single point, 3 runs (spin-polarised, cell with vacuum): from 1.7 min (32 atoms, 9 k-points) to 53 min (48 atoms, 64 k-points) on 16 vCPUs, summing to 60 min.", "r²SCAN single point, 8 runs (spin-polarised): from 14 s (32 atoms, 9 k-points, cell with vacuum) to 20 min (80 atoms, 48 k-points, cell with vacuum) on 16 vCPUs, summing to 37 min.", "r²SCAN single point (16 atoms, 720 k-points, spin-polarised): 8 s on one H100 GPU.", "r²SCAN single point with band energies (48 atoms, 64 k-points, bands at 20 k-points, spin-polarised, cell with vacuum): 33 min on 16 vCPUs (Intel Xeon).", "HSE06 single point with band energies (16 atoms, 3×3×3 k-mesh, bands at 3 k-points, spin-polarised): 54 s on 16 vCPUs (Intel Xeon).", "r²SCAN single point with band energies (16 atoms, 3×3×3 k-mesh, bands at 1 k-point, spin-polarised): 31 s on 4 vCPUs (Intel Xeon).", "r²SCAN single point with band energies, 2 runs (spin-polarised): 19 s (16 atoms, 80 k-points, bands at 1 k-point) and 6.0 min (48 atoms, 25 k-points, bands at 20 k-points, cell with vacuum) on 16 vCPUs (Intel Xeon).", "HSE06 single point (32 atoms, 9 k-points, spin-polarised, cell with vacuum): 37 min on 16 vCPUs (Intel Xeon).", "HSE06 single point, 2 runs (9 k-points, spin-polarised, cell with vacuum): 92 s (32 atoms) and 8.6 min (48 atoms) on 16 vCPUs.", "Together these used 65 vCPU-hours and 15 s of an H100.", "These runs were for 3 cuts of its faces together."]}}